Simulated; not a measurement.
{"formula": "MgB12", "space_group": "Fm-3m", "property": "electric field gradients and quadrupole couplings", "method": {"name": "r²SCAN", "program": "dft", "known_error": "In our tests on 74 crystals, 83 quadrupole couplings of various elements lay typically 10% from the measured ones, and within 25% four times in five, though small ones can be far off."}, "notes": ["The gradients are for atoms at rest. Vzz is the tensor's principal value of largest size. A coupling is the size of eQVzz/h, for the isotope's tabulated quadrupole moment Q (Stone, IAEA, INDC(NDS)-0833, 2021)."], "caution": "Some of these results are doubtful; see the notes after them.", "structure": {"cell": {"a": 7.421}, "sites": [["Mg", "4a", 0, 0, 0], ["B", "48i", 0.5, 0.1687, 0.1687]], "relaxed_in": "r²SCAN", "starting_structure": "a calculated one from the Open Quantum Materials Database"}, "values": {"sites": {"Mg": {"Vzz_1e21_V_per_m2": 0.0}, "B": {"Vzz_1e21_V_per_m2": 1.51, "asymmetry": 0.83, "Vzz_axis": "along ⟨110⟩", "isotope": "11B", "quadrupole_coupling_size_MHz": 1.48, "highest_NQR_line_MHz": 0.821}}}, "ground_state": {"method": "r²SCAN", "program": "dft", "energy_above_hull_meV_per_atom": 90, "magnetic_order": "none"}, "notes_on_the_results": {"notes": ["By Löwdin's projections, B's p orbital along the axis of Vzz holds 0.74 electrons, and the two across it 0.84 each on average. These counts move charge from anions to cations, so they compare only between sites with like neighbours, and to about 0.03 electron. In our tests an imbalance of under 0.2 electron followed the gradient poorly.", "Where the asymmetry is near 1, Vzz's sign and axis say little.", "The remaining notes are on the crystal's structure and ground state.", "At its size, the gap in r²SCAN is typically 20 to 40% too narrow, by our tests, and can be under half the real one."]}, "run_times": {"this_property": ["r²SCAN single point with electric field gradients (13 atoms, 7×7×7 k-mesh): 3 s on 4 vCPUs (AMD EPYC).", "r²SCAN single point (13 atoms, 7×7×7 k-mesh): 3 s on 4 vCPUs (AMD EPYC).", "Together these used 24 vCPU-seconds."]}}